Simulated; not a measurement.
{"property": "capture of carriers at a defect's level", "host": "Hf₀.₅Zr₀.₅O₂ in hafnia's polar orthorhombic form, with Hf and Zr in alternate (001) planes", "formula": "HfZrO4", "space_group": "Pc", "defect": "C on a site of O next to W on a site of Hf", "symbol": "C_O–W_Hf", "level": "(-2/-3)", "lies_on": "site 3 of O's 4 kinds (2 Hf and 2 Zr at a mean 2.19 Å in the crystal)", "series": ["Capture at the levels of C_O–W_Hf in Hf₀.₅Zr₀.₅O₂ in hafnia's polar orthorhombic form, with Hf and Zr in alternate (001) planes", "Capture at the (-2/-3) level of C_O in Hf₀.₅Zr₀.₅O₂ in hafnia's polar orthorhombic form, with Hf and Zr in alternate (001) planes, alone and with a neighbouring defect", "Capture at the (-2/-3) level of W_Hf in Hf₀.₅Zr₀.₅O₂ in hafnia's polar orthorhombic form, with Hf and Zr in alternate (001) planes, alone and with a neighbouring defect"], "method": "Every value is calculated by DFT, and not measured, in our plane-wave PAW DFT code. Each is under its method's name: the screened hybrid HSE06; DD-r²SCAN, which is r²SCAN with a share of 1/ε∞ = 0.205 of unscreened exact exchange; the middle-range hybrid HISS; or plain r²SCAN, whose gap is too narrow. The cell has 144 sites, on r²SCAN's lattice, with one mean-value k-point and smooth cutoffs centred on 510 eV (HSE06 and HISS) and 540 eV (DD-r²SCAN and r²SCAN). Each charge's start came from a search of many sites, shapes and spins in r²SCAN and HSE06, on an earlier build. HSE06 relaxed those starts. To find two states that a downhill path joins, one charge's structure is then given the other charge and relaxed. Each method relaxed both states at those spins, and followed each along the line through the minima, with closed shells kept unpolarised. Lower electronic states were searched for at both minima's structures, and not at the other points. The points take a looser SCF tolerance than the default, which moved a test's energy by under 0.2 meV. Where the carrier leaves its orbital on the defect, the difference of the two curves is extended as a straight line. Levels have Kumagai and Oba's correction (Phys. Rev. B 89, 195205), and count from that method's own band edges. The ions beyond the cell are added, as a second vibration that a point charge displaces, to the relaxation energies, Huang–Rhys factors, light, barriers and cross-sections. Cross-sections follow Alkauskas, Yan and Van de Walle (Phys. Rev. B 90, 075202), on each method's anharmonic curves. All take HSE06's electron–phonon coupling with the bands within 26 meV of the edge, uncorrected for the cell's charge, and a point charge's Sommerfeld factor at HSE06's harmonic mean mass. That analysis is by our own code. There is no spin–orbit coupling, dispersion term, vibrational entropy or narrowing of the gap by vibrations.", "lab_check": {"result": "This kind missed most of the marks that were set before it was compared with measurements. Only its levels passed. The figures are HSE06's, mostly for Si, Ge and GaN, and no gate oxide or silicon nitride was checked.", "levels": "Passed in HSE06 and DD-r²SCAN, and missed in the other two. 55 of 57 were found, and missed by 0.13 eV on average (10% of the gap), and by up to 0.67. DD-r²SCAN's missed by 0.13, HISS's by 0.18 and r²SCAN's by 0.28. Differences within a host missed by 0.14 eV, which is 90% of their mean size, though those over 0.2 eV had the right sign in 93% of pairs. The only three in oxides (Ga₂O₃ and ZnO) were all about 0.4 eV too shallow (34 to 71% of their depth). HSE06's gaps of GaN and AlN are 8% too narrow, and the other hybrids' 5 to 16% too wide. Oxides' gaps may be further off.", "relaxation_energies": "Missed. 20 were too large by 0.17 eV on average (53% of the measured mean), as an offset and not a factor, and the other hybrids' were larger still. In GaN about 0.07 eV of that comes from how the measured ones are defined. Changes within a host were good to 28%, and those over 0.1 eV had the right sign in 96% of pairs. Ten phonon energies were 37% too low, largely as they leave out the ions beyond the cell.", "light": "Missed. All 16 energies were too low, by 0.45 eV on average (17%; DD-r²SCAN's missed by 12% and HISS's by 11%) and by up to 1.3 in ZnO, though changes over 0.2 eV within a host all had the right sign. Ten widths in GaN were within 11% on average, but their order was unreliable.", "cross_sections": "Missed badly. 30 of 44 got a value. The 16 that release under three times their relaxation energy were off by a median factor of 10, and by up to 10⁵. The other 14 were off by a median factor of about 6,000, and by up to 10¹⁰ or more, nearly all too low, as were all 7 at attractive centres.", "barriers": "Missed. The cross-sections' own had a value for only 11, which missed by 0.02 eV on average, or as much as their size. Of the 16 classical barriers on the curves, 8 were under 0.1 eV, and the rest were 0.12 to 2.3 eV. So a high barrier or a small cross-section here doesn't show that the real capture is slow."}, "known_error": "A random sample, of 69 levels of 25 defects, was repeated in HSE06 in a cell about twice as large, at one k-point. In gaps over 2 eV the levels moved by 0.3% of the gap on average, the relaxation energies by 1.5% of their mean and the barriers by 5% of theirs. In narrower gaps those were 1.3%, 7% and 27%, the last mostly in a few cases. Cross-sections typically moved under twofold, but at worst by over 10⁵ (in Ge). By the later, fuller set of those repeats, about one in nine distances between the minima, and one in seven Huang–Rhys factors, moved by 10% or more. Searching 26 crossings in all coordinates changed their barriers by about 20% of their mean, and lowered 5 by over 0.1 eV. In a small cell, VASP's HSE06 repeated 172 sums of the two relaxation energies to 0.3% of their mean in the wider gaps, and to 0.5% in the narrower. In one more it ended in another electronic state, and was 55% higher. A barrier that rests on an extended curve is rough. Searching 61 defects again, with three times the random moves, found a lower state at 7 of their 183 stable charges (4%).", "definitions": "Q is the mass-weighted distance along the straight line from the higher charge's minimum (x = 0) to the lower's (x = 1). A charge's relaxation energy is its energy at the other's structure above its own minimum. Its phonon energy is from the cell's curvature along Q about that minimum, and its Huang–Rhys factor counts the phonons in its relaxation. A barrier on the curves is the least classical energy at which the two states meet, with the carrier at its band's edge. Tunnelling or a crossing off the line can make a real activation energy far lower, and a repulsive centre's field adds to it. Marcus's is (released − λ)²/4λ, for the mean relaxation energy λ, where the two are within twofold. A capture is inverted if it releases more than the final charge's relaxation energy. Light's energies are vertical ones, between the level and that band's edge. They're given where they lie in the gap and both charges keep the carrier on the defect, and don't show that it glows. A width is at half height, for a Gaussian. It takes one vibration along the line for all those in the cell, and so is narrower than they would give wherever soft and stiff ones both take part. A cross-section is for direct capture by many phonons alone, into one final structure, and is the coefficient over √(3kT/m), with the density-of-states mass. It leaves out capture through excited or hydrogen-like states, other vibrations, Auger capture and light, so a real one can be far larger. The carrier is taken to be in its band, though many oxides trap holes by themselves. A host's atom between the sites, with an empty site beside it, has sometimes just swung aside by about 1 Å, with its bonds whole. A small v is a vacancy.", "notes_with_values_in_HSE06_unless_they_name_another_method": ["In this host HSE06 traps a hole with no defect, about 0.35 eV from its band's edge. So a defect binds one only by as much as its level is deeper than that.", "Some of these results are doubtful; see the notes after them."], "band_gap_eV": {"HSE06": 5.62, "DD-r²SCAN": 6.33, "HISS": 6.49, "r²SCAN": 4.47}, "level_above_valence_band_eV": {"HSE06": 5.17, "DD-r²SCAN": 5.53, "HISS": 5.85, "r²SCAN": 4.36}, "distance_between_the_minima_u½Å": {"HSE06": 3.45, "DD-r²SCAN": 3.26, "HISS": 2.97, "r²SCAN": 3.71}, "longest_move_of_an_atom_Å": {"HSE06": 0.26, "DD-r²SCAN": 0.24, "HISS": 0.23, "r²SCAN": 0.27}, "part_of_each_relaxation_energy_from_ions_beyond_the_cell_eV": 0.29, "states": [{"charge": -2, "net_spin_μB": 0, "structure_in_HSE06": "One W lies 0.39 Å from a 7-fold site of Hf, with 1 C at 1.86 Å and 5 O at 2.09 to 2.21 Å. One C lies on a 4-fold site of O, with 1 W at 1.86 Å, 2 Zr at 2.19 to 2.25 Å, 1 Hf at 2.25 Å and 4 O at 2.57 to 2.76 Å. Those two atoms are 1.86 Å apart.", "relaxation_energy_eV": {"HSE06": 0.92, "DD-r²SCAN": 0.95, "HISS": 0.98, "r²SCAN": 0.85}, "phonon_energy_meV": {"HSE06": 22, "DD-r²SCAN": 24, "HISS": 26, "r²SCAN": 19}, "Huang_Rhys_factor": {"HSE06": 32.0, "DD-r²SCAN": 32.0, "HISS": 30.0, "r²SCAN": 33.0}}, {"charge": -3, "net_spin_μB": 1, "structure_in_HSE06": "One W lies 0.43 Å from a 7-fold site of Hf, with 1 C at 1.98 Å and 5 O at 2.08 to 2.26 Å. One C lies on a 4-fold site of O, with 1 W at 1.98 Å, 2 Zr at 2.13 to 2.17 Å, 1 Hf at 2.19 Å and 4 O at 2.58 to 2.74 Å. Those two atoms are 1.98 Å apart. Of the host's other atoms, these have drawn together: Zr–O from 3.23 to 2.45 Å.", "relaxation_is_a_rough_one_from_an_extended_curve_in": "r²SCAN", "relaxation_energy_eV": {"HSE06": 0.82, "DD-r²SCAN": 0.86, "HISS": 0.91, "r²SCAN": 0.71}, "phonon_energy_meV": {"HSE06": 21, "DD-r²SCAN": 23, "HISS": 25, "r²SCAN": 19}, "Huang_Rhys_factor": {"HSE06": 29.0, "DD-r²SCAN": 29.0, "HISS": 28.0, "r²SCAN": 26.0}}], "electron_capture": {"reaction": "C_O–W_Hf(-2) + e⁻ → C_O–W_Hf(-3)", "centre": "repulsive", "energy_released_eV": {"HSE06": 0.45, "DD-r²SCAN": 0.81, "HISS": 0.65, "r²SCAN": 0.11}, "barrier_on_the_curves_eV": {"HSE06": 0.05, "DD-r²SCAN": 0.0, "HISS": 0.02}, "Marcus's_barrier_eV": {"HSE06": 0.05, "DD-r²SCAN": 0.0, "HISS": 0.02, "r²SCAN": 0.15}, "absorbed_light_that_frees_the_carrier_eV": {"HSE06": 1.37, "DD-r²SCAN": 1.75, "HISS": 1.63, "r²SCAN": 0.96}, "doubts_on_the_cross_section": "With the coupling at C_O–W_Hf(-2) instead, HSE06 gives 1.3e-18 cm².", "direct_multiphonon_cross_section_at_300_K_cm²": {"HSE06": 1.1e-19, "DD-r²SCAN": 6e-19, "HISS": 2.2e-19, "r²SCAN": 2.3e-21}, "its_range_among_the_hybrids_in_decades": 0.7, "in_HSE06": {"coupling_eV_per_u½Å": 0.0067, "coupling_taken_at": "C_O–W_Hf(-3)", "Sommerfeld_factor_at_300_K": 0.0004, "coefficient_at_300_K_cm³_per_s": 9.5e-13, "cross_section_cm²": {"150 K": 7e-21, "450 K": 4e-19}, "its_activation_energy_near_300_K_eV": 0.09}}, "hole_capture": {"reaction": "C_O–W_Hf(-3) + h⁺ → C_O–W_Hf(-2)", "centre": "attractive", "energy_released_eV": {"HSE06": 5.17, "DD-r²SCAN": 5.53, "HISS": 5.85, "r²SCAN": 4.36}, "barrier_on_the_curves_eV": {"HSE06": "over 2.5", "DD-r²SCAN": "over 2.5", "HISS": "over 2.5", "r²SCAN": "over 2.5"}, "Marcus's_barrier_eV": {"HSE06": "over 2.5", "DD-r²SCAN": "over 2.5", "HISS": "over 2.5", "r²SCAN": "over 2.5"}, "emitted_light_eV": {"HSE06": 4.25, "DD-r²SCAN": 4.58, "HISS": 4.86, "r²SCAN": 3.51}, "its_width_at_0_K_eV": {"HSE06": 0.45, "DD-r²SCAN": 0.46, "HISS": 0.48, "r²SCAN": 0.43}, "doubts_on_the_cross_section": "In HSE06 the capture releases over three times its relaxation energy, where one vibration gives far too little, and other routes usually take over. An attractive centre often captures much faster through its hydrogen-like states.", "direct_multiphonon_cross_section_at_300_K_cm²": {"HSE06": "under 1e-24", "DD-r²SCAN": "under 1e-24", "HISS": "under 1e-24", "r²SCAN": "under 1e-24"}, "in_HSE06": {"coupling_eV_per_u½Å": 0.017, "coupling_taken_at": "C_O–W_Hf(-2)", "Sommerfeld_factor_at_300_K": 27.0}}, "agreement_between_methods": {"the_level_lies": {"in the gap's upper half": "HSE06, DD-r²SCAN, HISS and r²SCAN"}, "the_lower_barrier_on_the_curves_is": {"the electron's": "HSE06, DD-r²SCAN, HISS and r²SCAN"}, "the_electron's_capture_is": {"not inverted": "HSE06, DD-r²SCAN, HISS and r²SCAN"}, "the_hole's_capture_is": {"inverted": "HSE06, DD-r²SCAN, HISS and r²SCAN"}, "range_of_λ_among_the_hybrids_as_percent_of_its_mean": 9}, "atoms_in_HSE06": {"orbital_that_takes_the_carrier": "By Löwdin's projections at x = 0.5 and one k-point, which can make like atoms differ, it has 58% on W1 (mostly d), 8% on C1 (mostly p), 8% on Zr1 (mostly d) and 5% on Zr2 (mostly d), and 2% on the half of the atoms that is furthest from the defect.", "bonds_and_near_distances_that_change_most_Å_from_-2_to_-3": ["Zr3–O1 2.773 → 2.447", "W1–C1 1.865 → 1.980", "Zr1–O9 2.238 → 2.330", "Zr3–O10 2.228 → 2.312", "Zr2–C1 2.248 → 2.168", "O8–Hf2 2.314 → 2.384"], "columns": "atom | place at x = 0, in Å from the defect's middle | move to x = 1, in Å | moments at x = 0 and 1, in μB | Bader charges likewise", "nearest_atoms": ["W1 | -0.31 0.63 0.61 | 0.01 0.10 0.05 | 0.00 0.73 | 2.09 1.83", "C1 | 0.31 -0.63 -0.61 | 0.06 0.04 -0.04 | 0.00 0.04 | -1.70 -1.79", "O1 | 0.97 1.92 -0.42 | -0.11 0.10 -0.21 | 0.00 0.03 | -1.34 -1.36", "O2 | -1.51 2.20 -0.13 | -0.03 0.04 0.06 | 0.00 0.02 | -1.35 -1.35", "O3 | -0.21 1.59 2.51 | -0.04 -0.04 0.11 | 0.00 0.02 | -1.34 -1.34", "O4 | 0.54 -0.85 1.93 | -0.02 0.02 -0.03 | 0.00 0.00 | -1.34 -1.35", "Zr1 | -1.05 -1.68 -1.97 | 0.06 0.04 0.05 | 0.00 0.05 | 2.65 2.59", "O5 | -1.99 -0.34 1.67 | -0.03 0.03 0.03 | 0.00 0.01 | -1.36 -1.36", "Zr2 | 1.57 0.62 -2.00 | -0.01 -0.04 -0.05 | 0.00 0.04 | 2.65 2.60", "Hf1 | 1.95 -1.67 0.52 | -0.03 0.04 -0.04 | 0.00 0.02 | 2.67 2.64", "O6 | 0.56 -0.72 -3.31 | 0.00 -0.01 -0.05 | 0.00 0.00 | -1.39 -1.39", "O7 | 3.05 -0.31 -0.76 | 0.04 0.00 -0.03 | 0.00 0.00 | -1.40 -1.40", "Hf2 | 1.97 3.39 0.53 | -0.05 -0.11 0.03 | 0.00 0.01 | 2.76 2.73", "Zr3 | -0.96 3.23 -1.92 | 0.06 -0.05 0.05 | 0.00 0.01 | 2.73 2.73", "O8 | 0.34 4.43 -0.74 | -0.03 0.04 0.00 | 0.00 0.00 | -1.38 -1.37", "O9 | -2.79 -2.79 -2.83 | -0.01 0.00 0.01 | 0.00 0.00 | -1.36 -1.36", "O10 | -2.03 4.66 -3.25 | 0.01 -0.01 0.00 | 0.00 0.00 | -1.40 -1.40"]}, "curves_in_HSE06": {"columns": "x | Q in u½Å | the cell's energy in eV above its own minimum, of C_O–W_Hf(-2) | of C_O–W_Hf(-3). Brackets mark a point that the curve leaves out, as one charge's electrons are changing their state there or before it, and a dash one that wasn't obtained.", "points": ["-1.72 | -5.93 | 2.621 | –", "-1.31 | -4.51 | 1.425 | –", "-0.90 | -3.10 | 0.627 | –", "-0.46 | -1.60 | 0.155 | (0.860)", "0.00 | 0.00 | 0.000 | 0.534", "0.25 | 0.86 | 0.041 | 0.312", "0.50 | 1.72 | 0.162 | 0.145", "0.75 | 2.59 | 0.359 | 0.038", "1.00 | 3.45 | 0.634 | 0.000", "1.49 | 5.12 | 1.416 | 0.167", "1.90 | 6.57 | 2.399 | 0.634", "2.30 | 7.93 | 3.671 | 1.436", "2.68 | 9.25 | 5.316 | 2.644"]}, "host_crystal": {"primitive_cell_Å": ["0.0000 5.0511 0.0000", "-0.0077 0.0000 5.0781", "5.2654 0.0000 -0.0080"], "supercell_matrix": [[-2, 1, -1], [1, -2, -1], [-1, -2, 1]], "nearest_image_Å": 12.5, "means_over_directions_in_r²SCAN": {"optical_permittivity": 4.88, "static_permittivity": 23.6, "mean_longitudinal_optical_phonon_meV": 83}, "masses_of_one_band_and_valley_in_HSE06": {"electron": {"density_of_states": 1.8, "harmonic_mean": 1.8}, "hole": {"density_of_states": 2.5, "harmonic_mean": 1.7}}}, "notes_on_the_results": {"notes_with_values_in_HSE06_unless_they_name_another_method": ["C_O–W_Hf(-3) is never the lowest charge (a negative U), by at least 0.08 eV: -2 and -4 are equal at 5.10 eV from the valence band's edge, though their lowest states and its own aren't all on one kind of site."]}, "run_times": ["HSE06 relaxation and search for lower electronic states in our DFT code, 3 runs (144 atoms): 39 to 48 s each on one H100.", "HSE06 in our DFT code: both charges' relaxations, the points of both curves, and the searches for lower electronic states (144 atoms): 244 s on one H100.", "HSE06 relaxation of the perfect supercell, and band edges in the primitive cell, in our DFT code (144 atoms): 24 s on one H200.", "HSE06 electron–phonon couplings with the band edges in our DFT code (144 atoms): 167 s on one H100.", "DD-r²SCAN in our DFT code: both charges' relaxations, the points of both curves, and the searches for lower electronic states (144 atoms): 354 s on one H100.", "DD-r²SCAN relaxation of the perfect supercell, and band edges in the primitive cell, in our DFT code (144 atoms): 24 s on one H200.", "HISS in our DFT code: both charges' relaxations, the points of both curves, and the searches for lower electronic states (144 atoms): 369 s on one H100.", "HISS relaxation of the perfect supercell, and band edges in the primitive cell, in our DFT code (144 atoms): 34 s on one H200.", "r²SCAN in our DFT code: both charges' relaxations, the points of both curves, and the searches for lower electronic states (144 atoms): 1,328 s on 32 vCPUs (AMD EPYC 9755).", "r²SCAN relaxation of the perfect supercell, and band edges in the primitive cell, in our DFT code (144 atoms): 17 s on 32 vCPUs (AMD EPYC)."]}